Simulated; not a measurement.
{"formula": "SrMgSi2P4", "space_group": "I-4", "property": "large polarons", "method": {"name": "r²SCAN, by Fröhlich's model and Feynman's solution of it, from the band masses, the Born charges and the vibrations at Γ", "program": "dft", "known_error": "In our tests on six simple semiconductors and halides, the electrons' coupling lay within 20% of the value that follows from measurements in five (listed by Devreese, arXiv:cond-mat/0004497) and was half of it in CuCl (whose measured phonon we took from memory), and holes, edges of d or f bands and compounds of Pb, Bi or Po weren't tested."}, "notes": ["Masses are in electron masses, at the polar phonons' energy from each band edge, and α is the Fröhlich coupling. The model leaves out short-range forces, which can trap a carrier whatever its α.", "Here k is in the reciprocal vectors of the cell that is given.", "The remaining notes are on the crystal's structure and ground state.", "The gap in r²SCAN is typically 20 to 30% too narrow, by our tests."], "caution": "Some of these results are doubtful; see the notes after them.", "structure": {"cell": {"a": 6.425, "c": 8.398}, "sites": [["Sr", "2a", 0, 0, 0], ["Mg", "2c", 0, 0.5, 0.25], ["Si", "2b", 0, 0, 0.5], ["Si", "2d", 0, 0.5, 0.75], ["P", "8g", 0.1786, 0.229, 0.6436]], "relaxed_in": "r²SCAN", "starting_structure": "a calculated one from the Open Quantum Materials Database"}, "values": {"electron_frohlich_coupling": null, "electron_polaron_binding_meV": null, "electron_polaron_mass_m_e": null, "hole_frohlich_coupling": 0.795, "hole_polaron_binding_meV": 29, "hole_polaron_mass_m_e": 0.85, "mean_longitudinal_polar_phonon_meV": 35}, "ground_state": {"method": "r²SCAN", "program": "dft", "energy_above_hull_meV_per_atom": 85, "magnetic_order": "none"}, "notes_on_the_results": {"notes": ["ε∞ is 8.95 and ε₀ is 14.9, and 1/ε∞ − 1/ε₀, as a mean over directions, is 0.0448. The longitudinal polar modes that screen most lie between 17 and 66 meV. One mean stands for them only roughly.", "Electrons, at the zone-boundary point k = (0.5, 0.5, 0): the conductivity mass is 0.43, and α uses ⟨√m⟩² = 0.54. Summed over the polar modes, α is 0.70, and with a mean phonon of 34 meV the length √(ħ/2mω) is 14.4 Å. The polaron is bound by 24.0 meV, and its mass is 0.50. With the band's anisotropy, the coupling is taken to add to the polaron's mass as α = 0.86 would in a round band. By direction and band, the masses run from about 0.20 to 1.9 or more, so one mass stands for them only roughly. None of these numbers for the electrons counts as a value, since in r²SCAN another valley at a point near k = (0, 0, 0.19), or a flat stretch of the band, lies within 0.05 eV of their edge, and the model leaves that out.", "Holes, at Γ: the conductivity mass is 0.70, and α uses ⟨√m⟩² = 0.84. Summed over the polar modes, α is 0.79, and with a mean phonon of 37 meV the length √(ħ/2mω) is 11.1 Å. The polaron is bound by 29.4 meV, and its mass is 0.85. With the band's anisotropy, the coupling is taken to add to the polaron's mass as α = 1.11 would in a round band. By direction and band, the masses run from about 0.30 to 1.6 or more, so one mass stands for them only roughly."]}, "run_times": {"this_property": ["r²SCAN DFPT Γ-point phonons, permittivity and Born charges with their ground state (8 atoms, 108 k-points, further k-points of its own for the field's response): 21 s on 16 vCPUs (AMD EPYC).", "r²SCAN single point with band energies, 5 runs (8 atoms, 4×4×4 k-mesh): from 3 s (bands at 6 k-points) to 8 s (bands at 91 k-points) on 4 vCPUs (AMD EPYC), summing to 23 s.", "Together these used 7.1 vCPU-minutes."]}}